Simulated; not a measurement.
{"formula": "Li4InOsO6", "space_group": "C2", "property": "orbital make-up of the electronic states", "method": {"name": "r²SCAN, with Löwdin's projections of the states", "program": "our DFT code", "known_error": "In our tests on 61 crystals, our DFT code and VASP agreed within 0.05 eV on a centre and 1 point on a share nine times in ten, but another choice of orbitals often changes a share by 10 to 60% of itself, and typically moves a centre by 0.1 eV, or by 0.3 for an early metal's d and 0.7 for a metal's p."}, "notes": ["Our DFT code projects the states on free atoms' orbitals, made orthogonal by Löwdin's method, and our own script averages over energy, so counts and shares are approximate.", "A shell's centre is the mean energy of the middle 80% of its filled states, over all its element's atoms, and its marks are the means around their 10% and 90% points. Its count includes its share of the bonds, so a formally empty shell has one too.", "What a shell has below the lowest energy that is counted, as in the 2s bands of N, O and F, is left out, so its count can be short.", "Energies are from the valence-band top, and states are counted down to −12 eV, or −17 for In 5s. A shell may have gaps between its marks, so its centre is a mean and needn't be a level. Weight in a distant band can pull a mark far out, and the centre too.", "The shares of the highest filled and the lowest empty state are means over any states that are degenerate with them. Those within 0.3 eV can differ, since a flatter band nearby can outweigh that state.", "The rest of the states lies in shells that aren't named, such as most elements' outer s, or in no orbital, as between the atoms. Most metals' empty p shells aren't projected on, so their neighbours' counts and shares take in part of that weight.", "These states are calculated without spin–orbit coupling, which would split In 5p and Os 5d.", "The remaining notes are on the crystal's structure and ground state.", "With spin–orbit coupling a gap in r²SCAN is usually too narrow, so it needn't be nearer the real one than the gap without.", "The magnetic orders were compared without spin–orbit coupling, which is strong on Os, and can change which is lowest.", "r²SCAN can choose the wrong magnetic order, or give one to a crystal that really has none."], "caution": "The crystal's structure or ground state is in some doubt; see the notes after the results.", "values": {"filled_shells": {"In 5s": {"electrons_per_atom": 0.5, "centre_eV": -5.83, "lower_mark_eV": -7.1, "upper_mark_eV": -2.1}, "In 5p": {"electrons_per_atom": 0.7, "centre_eV": -4.64, "lower_mark_eV": -6.2, "upper_mark_eV": -2.3}, "Os 5d": {"electrons_per_atom": 5.3, "centre_eV": -4.23, "lower_mark_eV": -6.6, "upper_mark_eV": -0.2}, "O 2p": {"electrons_per_atom": 5.1, "centre_eV": -3.35, "lower_mark_eV": -5.9, "upper_mark_eV": -1.5}}, "shares_within_0.3_eV_of_the_valence_band_top_percent": {"O 2p": 48, "Os 5d": 47, "In 5s": 1, "In 5p": 1, "the rest": 3}, "shares_within_0.3_eV_of_the_conduction_band_bottom_percent": {"Os 5d": 67, "O 2p": 27, "In 5s": 3, "the rest": 3}, "shares_of_the_highest_filled_state_percent": {"O 2p": 51, "Os 5d": 45, "In 5p": 1, "the rest": 3}, "shares_of_the_lowest_empty_state_percent": {"Os 5d": 68, "O 2p": 25, "In 5s": 3, "the rest": 4}}, "structure": {"cell": {"a": 5.28, "b": 9.192, "c": 5.148, "beta": 109.55}, "sites": [["Li", "2a", 0, 0, 0], ["Li", "2a", 0, 0.3192, 0], ["Li", "2a", 0, 0.6333, 0], ["Li", "2b", 0, 0.1532, 0.5], ["In", "2b", 0, 0.8188, 0.5], ["Os", "2b", 0, 0.4862, 0.5], ["O", "4c", 0.232, 0.486, 0.2686], ["O", "4c", 0.2303, 0.3358, 0.7363], ["O", "4c", 0.2284, 0.6407, 0.7387]], "relaxed_in": "r²SCAN", "starting_structure": "a calculated one from the Open Quantum Materials Database"}, "ground_state": {"method": "r²SCAN", "program": "our DFT code", "energy_above_hull_meV_per_atom": 21, "magnetic_order": "antiferromagnetic"}, "notes_on_the_results": {"notes": ["The remaining notes are on the crystal's structure and ground state.", "A non-collinear magnetic order, of which none was calculated, is likely to be lower.", "Without a U, the gap in r²SCAN of a compound with moments on an open d shell can be several times too narrow."]}, "run_times": {"this_property": ["Our DFT code, r²SCAN single point with density of states (24 atoms, 75 k-points, 924-point k-mesh for the density of states, spin-polarised): 4.0 min on 16 vCPUs (Intel Xeon)."]}}